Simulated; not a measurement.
{"formula": "Cu2CdGeSe3S", "space_group": "Cm", "property": "orbital make-up of the electronic states", "method": {"name": "r²SCAN, with Löwdin's projections of the states", "program": "our DFT code", "known_error": "In our tests on 61 crystals, our DFT code and VASP agreed within 0.05 eV on a centre and 1 point on a share nine times in ten, but another choice of orbitals often changes a share by 10 to 60% of itself, and typically moves a centre by 0.1 eV, or by 0.3 for an early metal's d and 0.7 for a metal's p."}, "notes": ["Our DFT code projects the states on free atoms' orbitals, made orthogonal by Löwdin's method, and our own script averages over energy, so counts and shares are approximate.", "A shell's centre is the mean energy of the middle 80% of its filled states, over all its element's atoms, and its marks are the means around their 10% and 90% points. Its count includes its share of the bonds, so a formally empty shell has one too.", "In our tests against measurement (in arXiv:1505.05245 and arXiv:2007.11150), r²SCAN put the d states of Zn and Cd 1.6 to 3.2 eV too high.", "Energies are from the valence-band top, and states are counted down to −12 eV, or −17 for Cd 4d, Ge 4s, Ge 4p, Se 4p and S 3p. A shell may have gaps between its marks, so its centre is a mean and needn't be a level. Weight in a distant band can pull a mark far out, and the centre too.", "The shares of the highest filled and the lowest empty state are means over any states that are degenerate with them. Those within 0.3 eV can differ, since a flatter band nearby can outweigh that state.", "These states are calculated without spin–orbit coupling, which would split Se 4p.", "The remaining notes are on the crystal's structure and ground state.", "r²SCAN puts Cu's and Ag's filled d levels too high, so such a compound's gap is typically 0.6 to 1.1 eV too narrow, and can close."], "caution": "Some of these results are doubtful; see the notes after them.", "structure": {"cell": {"a": 8.055, "b": 8.073, "c": 6.76, "beta": 126.05}, "sites": [["Cu", "4b", 0, 0.2357, 0], ["Cd", "2a", 0.487, 0, 0.4784], ["Ge", "2a", 0.9992, 0, 0.4829], ["Se", "2a", 0.6307, 0, 0.2104], ["Se", "4b", 0.1312, 0.2314, 0.7571], ["S", "2a", 0.093, 0, 0.224]], "relaxed_in": "r²SCAN", "starting_structure": "a calculated one from the Open Quantum Materials Database"}, "values": {"filled_shells": {"Cu 3d": {"electrons_per_atom": 9.8, "centre_eV": -1.9, "lower_mark_eV": -3.7, "upper_mark_eV": -0.8}, "Cd 4d": {"electrons_per_atom": 10.0, "centre_eV": -9.01, "lower_mark_eV": -9.3, "upper_mark_eV": -8.6}, "Ge 4s": {"electrons_per_atom": 1.3, "centre_eV": -10.29, "lower_mark_eV": -15.0, "upper_mark_eV": -5.6}, "Ge 4p": {"electrons_per_atom": 2.2, "centre_eV": null, "lower_mark_eV": null, "upper_mark_eV": -2.2}, "Se 4p": {"electrons_per_atom": 4.7, "centre_eV": -3.63, "lower_mark_eV": -6.2, "upper_mark_eV": -0.9}, "S 3p": {"electrons_per_atom": 4.8, "centre_eV": -4.21, "lower_mark_eV": -6.6, "upper_mark_eV": -1.2}}, "shares_within_0.3_eV_of_the_valence_band_top_percent": {"Cu 3d": 46, "Se 4p": 39, "S 3p": 10, "Ge 4p": 1, "the rest": 3}, "shares_within_0.3_eV_of_the_conduction_band_bottom_percent": {"Se 4p": 25, "Ge 4s": 15, "Cu 3d": 8, "S 3p": 5, "the rest": 46}, "shares_of_the_highest_filled_state_percent": {"Se 4p": 46, "Cu 3d": 43, "S 3p": 8, "Cd 4d": 1, "the rest": 2}, "shares_of_the_lowest_empty_state_percent": {"Se 4p": 20, "Ge 4s": 16, "Cu 3d": 6, "S 3p": 2, "the rest": 57}}, "ground_state": {"method": "r²SCAN", "program": "our DFT code", "energy_above_hull_meV_per_atom": 9, "magnetic_order": "none"}, "notes_on_the_results": {"notes": ["Part of Ge 4p lies far down, among the s bands, which pull its lower mark down to −13.9 eV, and can pull its centre too, which comes out at −6.48 eV, so neither is given as a value.", "At the conduction-band bottom the band is so light that few k-points lie near it, so the shares within 0.3 eV of it may be off by 10 points.", "The rest of the states lies in shells that aren't named, such as most elements' outer s, or in no orbital, as between the atoms. At the conduction-band bottom it is so large that the named shells are a poor description. Most metals' empty p shells aren't projected on, so their neighbours' counts and shares take in part of that weight."]}, "run_times": {"this_property": ["Our DFT code, r²SCAN single point with density of states (8 atoms, 6×6×6 k-mesh, 1,210-point k-mesh for the density of states): 51 s on 16 vCPUs (Intel Xeon)."]}}